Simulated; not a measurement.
{"formula": "Tl2MnPuCl8", "space_group": "P2/m", "property": "relaxed structure and formation energy", "method": {"name": "r²SCAN+U+rVV10 (U = 1.7 eV on Mn)", "program": "dft", "known_error": "On oxides and halides with a U in our tests, it missed measured formation enthalpies by 0.03 eV per atom and volumes by 2% on average."}, "notes": ["A learned potential took the relaxation's first steps, and DFT finished it. No distortion of lower symmetry was looked for, except any that an order of spins or orbitals brings, so the crystal may be unstable against one.", "The values with spin–orbit coupling rest on a further run, with no atom moved and the spins started along c. All the others leave it out. With Pa to Cm we haven't tested the coupling's effect on the formation energy against measurement, and it can differ much between functionals and between programs.", "The hull is built from a list of measured and predicted phases of these elements, in the same method. Most of those were relaxed by a learned potential and then loosely by DFT, which in a few left the potential's cell as it was.", "The energies of the metals with a U, and of O₂, F₂ and Cl₂, each have a shift that is fitted to measured formation enthalpies.", "The density takes Pu's mass number as 244.", "A label such as Cl1 counts that element's sites, in the structure's order.", "Our list of phases has no other structure of this formula, so none was compared.", "A partly filled 5f shell has several states in r²SCAN, and a calculation can end in one that is up to 0.1 eV per atom above the lowest, with another gap and another ranking of the magnetic orders.", "The moments on plutonium are the spins alone, without the orbital moment, which opposes the spin and is usually as large or larger. The real moments on plutonium, and their order, may be quite different, or they may vanish.", "Plutonium has no stable isotope, so this crystal is radioactive.", "Its gap is called direct or indirect in the zone of the magnetic cell, which is twice as large as the crystal's primitive cell and folds its bands. r²SCAN puts the filled 5f levels of plutonium too high and the empty ones too low, so the real gap may be much wider than r²SCAN's, as it was by 1.5 to 2 eV in our tests of three dioxides.", "r²SCAN+U+rVV10 can choose the wrong magnetic order, or give one to a crystal that really has none."], "caution": "Some of these results are doubtful; see the notes after them.", "structure": {"cell": {"a": 6.083, "b": 7.995, "c": 7.323, "beta": 89.79}, "sites": [["Tl", "2i", 0, 0.2305, 0], ["Mn", "1g", 0.5, 0, 0.5], ["Pu", "1h", 0.5, 0.5, 0.5], ["Cl", "2m", 0.309, 0, 0.2149], ["Cl", "2n", 0.2951, 0.5, 0.1925], ["Cl", "4o", 0.2527, 0.253, 0.6188]], "relaxed_in": "r²SCAN+U+rVV10 (U = 1.7 eV on Mn)", "before_relaxation": {"source": "a calculated one from the Alexandria database", "space_group": "P2/m", "cell": {"a": 6.634, "b": 8.175, "c": 7.089, "beta": 92.34}, "sites": [["Tl", "2i", 0, 0.2325, 0], ["Mn", "1g", 0.5, 0, 0.5], ["Pu", "1h", 0.5, 0.5, 0.5], ["Cl", "2m", 0.3102, 0, 0.2199], ["Cl", "2n", 0.2821, 0.5, 0.1843], ["Cl", "4o", 0.284, 0.2485, 0.6246]]}}, "values": {"formation_energy_eV_per_atom": -1.603, "energy_above_hull_meV_per_atom": 80, "band_gap_eV": 0.39, "gap_is_direct": true, "least_direct_gap_eV": 0.39, "density_g_per_cm3": 4.62, "volume_Å3_per_atom": 29.68, "magnetic_order": "antiferromagnetic", "kind_of_order_is_decided_in_this_method": true, "net_moment_μB_per_formula_unit": 0.0, "formation_energy_with_spin_orbit_eV_per_atom": -1.58, "band_gap_with_spin_orbit_eV": 0.46, "dimensions_of_bonding": 3, "is_polar": false, "nearest_neighbours_Å": {"Mn–Cl": 2.39, "Pu–Cl": 2.58, "Tl–Cl": 3.07}, "neighbours": {"Tl": "6 Cl (2 at 3.07, 2 at 3.14 and 2 at 3.19 Å) and 1 Tl at 3.69 Å [TlCl₆ octahedron, angles 80 to 106°]", "Mn": "6 Cl (2 at 2.39 and 4 at 2.67 Å) [MnCl₆ octahedron, uneven bonds, angles 81 to 99°]", "Pu": "6 Cl (2 at 2.58 and 4 at 2.63 Å) [PuCl₆ octahedron, angles 83 to 97°]", "Cl1": "1 Mn at 2.39 Å and 2 Tl at 3.07 Å", "Cl2": "1 Pu at 2.58 Å and 2 Tl at 3.14 Å", "Cl3": "1 Pu at 2.63 Å, 1 Mn at 2.67 Å and 1 Tl at 3.19 Å"}, "shortest_distances_of_other_pairs_Å": {"Mn–Pu": 4.0}, "lowest_mixture_of_other_formulas": [{"formula": "TlMnCl3", "space_group": "Pnma", "share_of_atoms": 0.417, "formation_energy_eV_per_atom": -1.48, "structure_is_from": "the Materials Project"}, {"formula": "Tl2PuCl6", "space_group": "P2_1/c", "share_of_atoms": 0.375, "formation_energy_eV_per_atom": -1.697, "structure_is_by_analogy": true}, {"formula": "PuCl4", "space_group": "C2/c", "share_of_atoms": 0.208, "formation_energy_eV_per_atom": -2.061, "structure_is_by_analogy": true}], "energy_above_that_mixture_meV_per_atom": 80}, "notes_on_the_results": {"notes": ["Through its 6 Cl, Tl shares edges with 2 Tl, and corners with 4 Mn and 4 Pu. Through its 6 Cl, Mn shares edges with 2 Pu, and corners with 8 Tl. Through its 6 Cl, Pu shares edges with 2 Mn, and corners with 8 Tl.", "The formation energy is relative to hcp Tl, Mn's fitted energy, distorted δ-Pu (not its usual form, antiferromagnetic in r²SCAN+rVV10, unlike the real metal) and Cl₂'s fitted energy.", "Occupations of the d shells' natural orbitals, out of 1 for each spin, with U = 1.7 eV on Mn: Mn, majority 1.00 × 4, 0.98 and minority 0.11, 0.07, 0.03 × 2, 0.01.", "The electrons with a U may settle in several states, and this is the lowest that a search found in this cell.", "Spin–orbit coupling changes the gap by at most a third, and on average narrows the direct gaps by under a third of the least one, so the bands are taken not to be inverted by it."]}, "run_times": {"relaxation_and_ground_state": ["The learned potential PET-OMat, first guess at the structure, which DFT may not use (12 atoms): 11 s on 4 vCPUs (AMD EPYC).", "r²SCAN+U+rVV10 single point, 8 runs (spin-polarised): from 67 s (24 atoms, 8 k-points, light settings) to 2.9 min (12 atoms, 36 k-points) on 4 vCPUs (Intel Xeon), summing to 13 min.", "r²SCAN+U+rVV10 single point, 16 runs (spin-polarised): from 29 s (12 atoms, 48 k-points, light settings) to 99 s (12 atoms, 128 k-points) on 16 vCPUs (Intel Xeon), summing to 15 min.", "r²SCAN+U+rVV10 search for the lowest filling of the orbitals, 2 runs (spin-polarised, light settings): 84 s (24 atoms, 4 k-points) and 6.5 min (12 atoms, 8 k-points) on 4 vCPUs (Intel Xeon).", "r²SCAN+U+rVV10 relaxation, 7 runs (spin-polarised): from 80 s (12 atoms, 54 k-points, 2 steps) to 7.5 min (24 atoms, 30 k-points, 10 steps) on 16 vCPUs (Intel Xeon), summing to 29 min.", "r²SCAN+U+rVV10 single point with band energies, 4 runs (24 atoms, spin-polarised): from 97 s (60 k-points, bands at 31 k-points) to 3.2 min (60 k-points, bands at 71 k-points) on 16 vCPUs (Intel Xeon), summing to 9.0 min.", "r²SCAN+U+rVV10+SOC single point with band energies (24 atoms, 16 k-points, bands at 11 k-points): 25 min on 16 vCPUs (Intel Xeon).", "r²SCAN+U+rVV10+SOC single point with band energies (24 atoms, 16 k-points, with a search for the band edges over many further k-points): 53 min on 32 vCPUs (Intel Xeon).", "Together these used 51 vCPU-hours."]}}